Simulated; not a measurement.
{"formula": "Ba3Fe2NbO9", "space_group": "P-3m1", "property": "lattice thermal conductivity", "of": {"temperature_K": 600}, "method": {"name": "the phonons' Boltzmann equation with three-phonon, four-phonon and isotope scattering but none by electrons or spins, and wave-like tunnelling between branches, on forces from r²SCAN+U", "program": "The DFT code, phono3py 4.13 and FourPhonon 1.3, with our own scripts for the force constants", "known_error": "In our tests near 300 K, some in PBEsol, crystals that were too anharmonic for this method or had imaginary modes came out at 0.3 to 4 times the measured value."}, "notes": ["The crystal is taken as perfectly ordered, and any mixing of its elements on one kind of site, as in a solid solution, would usually lower the conductivity, and greatly if their masses differ widely.", "The forces are those of the ferromagnetic state that was calculated, at 0 K. Heat that the spins carry is left out, and so is their scattering of phonons. That scattering would lower the lattice's part, above all where the spins are disordered. In r²SCAN+U the crystal has no gap, or one of under 0.1 eV. Heat that electrons carry, which is most of a good metal's, is left out, and so is their scattering of phonons. In our test, InAs, InSb and black phosphorus, whose calculated gaps are under 0.1 eV, came within 13% of their measured conductivities. Cu, TiC and θ-TaN came within 15% of the lattice's part in published calculations that have that scattering, but W was 4 times as high. Al was about 2 to 3.5 times as high as published even without it. TiN, HfN, TaC and NbC, which were checked for their high values, were 4 to 9 times as high as published lattice parts.", "An element's sites are numbered in the order in which the structure lists them.", "The supercells' electrons are smeared by 0.2 eV, which weakens any anomaly that comes from the Fermi surface.", "Wavevectors q are in the reciprocal axes of the conventional cell.", "The remaining notes are on the crystal's structure and ground state.", "r²SCAN+U can choose the wrong magnetic order, or give one to a crystal that really has none."], "caution": "Some of these results are doubtful; see the notes after them.", "values": {"conductivity_W_per_m_K": null}, "structure": {"cell": {"a": 5.689, "c": 6.993}, "sites": [["Ba", "1a", 0, 0, 0], ["Ba", "2d", "1/3", "2/3", 0.3271], ["Fe", "2d", "1/3", "2/3", 0.8389], ["Nb", "1b", 0, 0, 0.5], ["O", "3e", 0.5, 0, 0], ["O", "6i", 0.1656, 0.8344, 0.665]], "relaxed_in": "r²SCAN+U (U = 2.5 eV on Fe)", "starting_structure": "a calculated one from the Alexandria database"}, "ground_state": {"method": "r²SCAN+U", "program": "dft", "energy_above_hull_meV_per_atom": 24, "magnetic_order": "ferromagnetic", "kind_of_order_is_decided_in_this_method": false}, "notes_on_the_results": {"notes": ["The conductivity isn't settled, since at 600 K the calculated widths of its phonons are on average 11.4% of their frequencies, and we trust this perturbation theory only up to 8%. The fitted force constants give no imaginary phonon.", "The solution itself came to 2.38 W/(m K), as a mean over directions. That and the figures below may be far off, and count as no values. In our tests, crystals that were too anharmonic mostly came out at 0.4 to 0.9 times their measured conductivities, but CuI at 4 times. The force constants were fitted to the forces in 84 randomly displaced supercells, without the long-range forces of Born charges, which need a gap.", "By direction, the solution came to 2.40 W/(m K) in the plane of a and b, and 2.34 along c.", "The heat capacity is 3.03 MJ/(m³ K). In displacements as large as classical thermal motion's, the cubic forces are 24% of the harmonic ones. The strongest bonds set that figure, which says little of a loosely held atom. Over all the modes, most of which carry little heat, the phonons' widths are on average 11.4% of their frequencies. Four-phonon collisions make 13% of the scattering of those that carry the heat.", "Half of the heat is carried by phonons below 75 cm⁻¹, and nine tenths below 291, in a spectrum that reaches 752 and whose widest gap runs from 569 to 723. Half is carried by free paths of over 5.8 nm, in modes that hold 0.89% of the heat capacity. Half is carried by phonons that are faster than 3.2 km/s, and half by those that live longer than 1.9 ps. These medians follow whichever modes still carry the heat, so more scattering can raise them.", "By frequency, in steps of 50 cm⁻¹ from zero, the shares of the heat are 30, 37, 6, 8, 5, 5, 4 and 3%, with 2% above 400. By branch, counted from the lowest at each wavevector, the first 6 carry 14, 28, 22, 2, 2 and 1%, and the other 39 together 30%.", "These are the 8 modes with the largest shares of the heat on this mesh of 567 wavevectors, each with its number of equivalent wavevectors, its frequency, speed and lifetime, and their joint share: branch 3 at q = (1/9, 0, 0), ×6, 49 cm⁻¹, 6.4 km/s, 5.7 ps, 6.6%; branch 2 at q = (1/9, 0, 0), ×6, 28 cm⁻¹, 3.7 km/s, 11 ps, 4.4%; branch 2 at q = (0, 1/9, 1/7), ×6, 40 cm⁻¹, 3.7 km/s, 12 ps, 3.9%; branch 3 at q = (0, 0, 1/7), ×2, 46 cm⁻¹, 6.5 km/s, 9.6 ps, 3.8%; branch 3 at q = (1/9, 0, 1/7), ×6, 66 cm⁻¹, 5.9 km/s, 4.0 ps, 3.4%; branch 2 at q = (1/9, 0, 1/7), ×6, 40 cm⁻¹, 3.9 km/s, 8.6 ps, 3.1%; branch 1 at q = (0, 1/9, 1/7), ×6, 40 cm⁻¹, 3.8 km/s, 7.2 ps, 2.5%; branch 2 at q = (1/9, 1/9, 0), ×6, 51 cm⁻¹, 3.5 km/s, 7.3 ps, 1.9%. The modes nearest Γ also stand for the longer waves that the mesh misses, so their shares, and those of the lowest frequencies, depend on the mesh.", "It would be 10% higher without four-phonon scattering, the same with one isotope of each element, and the same by relaxation times, which treat every collision as resisting the flow. Tunnelling between modes gives 40% of it, or 0.94 W/(m K), which is left out of the shares of the heat above. Our own correction for the longest sound waves, which phono3py's mesh samples poorly, gives 8% of the conductivity. In grains of 100 nm, whose walls scatter every phonon, it is 2.19 W/(m K), or 92% as much. That includes 0.94 W/(m K) of tunnelling, which was calculated again with the walls' scattering added to the modes' widths. Of the heat in those grains, tunnelling aside, half is carried below 86 cm⁻¹ and nine tenths below 304, and the lowest three branches carry 60%. With tunnelling, the conductivity within such a grain is 2.22 W/(m K) along a, 2.22 along b and 2.13 along c. Tunnelling isn't calculated again for the mean values without four-phonon scattering and with one isotope of each element, but is held at 0.94 W/(m K).", "By the fitted force constants, the lowest optical mode at Γ is 112 cm⁻¹, moving the atoms mostly along c, with 95% of its kinetic energy on Ba (95% on Ba2); and the lowest mode of the waves that double the cell, at A, is 70 cm⁻¹, moving the atoms mostly perpendicular to c, with 65% of its kinetic energy on Ba (65% on Ba2), 16% on Nb and 16% on O (16% on O2). A mode can be low because its atoms are heavy, so these shares needn't show which atom is held most loosely.", "At 600 K its phonons are strongly damped. Heat then also shifts their frequencies, which is left out, and can change the value by a third or more.", "A separate calculation of its harmonic spectrum, by frozen waves, found no imaginary mode at its own wavevectors.", "The remaining notes are on the crystal's structure and ground state.", "The magnetic order is undecided, since the lowest states are too close to rank with confidence.", "The Fe ions lie on a symmetry axis and, by a rough count from the net moment, may have their d level partly filled, and no run started from a Jahn–Teller distortion that alternates from ion to ion. So r²SCAN+U could have missed a gap that needs such a distortion, or an order of the orbitals or charges.", "The crystal comes out as a metal with its U, which suits insulators: a U favours moments, and an order of charges or orbitals that would open a gap can be missed."]}, "run_times": {"this_property": ["Drawing of randomly displaced supercells: 2 s on 4 vCPUs (AMD EPYC).", "r²SCAN+U single point, 88 runs (spin-polarised): from 33 s (45 atoms, 30 k-points) to 3.0 min (75 atoms, 48 k-points) on 16 vCPUs, summing to 1.8 h.", "phono3py and FourPhonon, phonon Boltzmann transport with three-phonon scattering and randomly sampled four-phonon processes, after a fit of force constants to given forces (15 atoms, 567 three-phonon q-points): 5.1 min on 16 vCPUs (AMD EPYC).", "Together these used 30 vCPU-hours."]}}